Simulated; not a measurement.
{"material": "amorphous Zr₀.₈Dy₀.₂O₁.₉ on InGaAs₂", "family": "amorphous insulators on silicon, germanium and other cubic channels", "design": {"channel": "InGaAs2", "host": "Zr", "guest": "Dy", "share": 0.2, "nitrogen": 0}, "what": "one cell of amorphous Zr₀.₈Dy₀.₂O₁.₉", "formula": "Dy6Zr24O57", "method": "Quenched from the melt with the learned potential PET-MAD, which also gave the vibrations, and relaxed with its cell in r²SCAN (our DFT code). The gap with vibrations is from one snapshot, so its difference from the gap at rest is noisy. A gap is at Γ. It passes over one filled level for every 20 anions, and up to as many empty ones that are spread over fewer than ten atoms. The optical permittivity is from r²SCAN in VASP.", "check_against_measurements": {"summary": "This method failed its check, against internal photoemission from one group on 12 channels and photoemission from seven groups on silicon. Between channels, a change in the insulator's conduction edge over the channel's valence edge was 0.68 eV off (root mean square), where 0.5 was allowed and predicting no change gives 0.70. A change of insulator was 0.69 eV off for electrons, against 0.64, and 0.87 for holes, against 0.92. Without silica, both were about twice as far off as predicting no change. Against internal photoemission, the conduction edges of insulators other than silica lay 0.5 eV too low on silicon, on average, and 0.5 eV too high on germanium. Barriers for holes were 0.7 eV too high on average, and Al₂O₃'s and HfO₂'s on silicon 0.9 to 2.3 eV too high. Nine of the alloy channels weren't compared, SiGe among them. The channel's gap, which the barrier for electrons subtracts, is unchecked, as are the density, the permittivity and the bonds.", "properties": {}}, "known_limit": "Where our DFT code holds a lanthanide's 4f shell in the core, it uses pslibrary's PAW files with an added f projector. That projector was set by agreement with VASP, so a repeat in VASP isn't wholly independent.", "caveats": ["The learned potential treated Dy as Y. DFT has Dy with its 4f shell in the core, so the edges leave out any 4f levels.", "By our own rule, a cell is partly crystallised if its cations' strongest Bragg peak is over half a perfect crystal's. Glassy ones have 0.15 to 0.4 of it, and some lie between.", "The hybrid's gaps of these glasses can miss those of real films by about 2 eV either way. Silica's is 9.9 eV against a measured 8.9 (Afanas'ev and Stesmans, 2000)."], "quench_ps": 13.8, "partly_crystallised": false, "density_g_cm3": 5.861, "optical_permittivity_zz": 4.332, "gap_ev": {"r2scan": 4.434, "hse06": 5.523, "dielectric_dependent_pbe0": 6.106, "dielectric_dependent_pbe0_with_vibrations": 5.703}, "cations": {"Dy": {"anions_around": 6.667, "median_bond_angstrom": 2.311}, "Zr": {"anions_around": 6.25, "median_bond_angstrom": 2.121}}, "largest_force_left_ev_angstrom": 0.02, "structure_from_learned_potential": {"lattice_angstrom": [[10.445, 0.0, 0.0], [0.0, 10.445, 0.0], [0.0, 0.0, 10.445]], "sites_fractional": [["Dy", 0.6312, 0.7192, 0.6595], ["O", 0.2167, 0.7738, 0.6585], ["O", 0.6041, 0.1278, 0.4772], ["Zr", 0.6767, 0.3301, 0.1512], ["O", 0.8729, 0.6428, 0.3384], ["O", 0.8577, 0.3005, 0.8479], ["O", 0.5358, 0.3745, 0.0072], ["O", 0.1216, 0.7665, 0.9005], ["Zr", 0.4647, 0.5677, 0.0165], ["O", 0.8731, 0.8851, 0.2842], ["O", 0.8485, 0.2299, 0.1536], ["Zr", 0.5196, 0.4972, 0.3947], ["Zr", 0.1931, 0.1246, 0.0184], ["O", 0.9479, 0.9461, 0.7402], ["Zr", 0.2615, 0.5704, 0.5601], ["O", 0.1806, 0.7556, 0.1884], ["O", 0.8115, 0.9715, 0.0135], ["Zr", 0.9012, 0.0431, 0.1696], ["Zr", 0.8809, 0.9736, 0.5465], ["O", 0.9909, 0.1335, 0.9811], ["Zr", 0.0291, 0.7527, 0.7258], ["Dy", 0.4069, 0.7719, 0.2374], ["O", 0.2885, 0.2064, 0.3226], ["O", 0.1152, 0.1597, 0.5754], ["O", 0.4286, 0.7641, 0.0104], ["Zr", 0.2197, 0.4413, 0.8652], ["O", 0.3111, 0.3831, 0.6716], ["O", 0.6032, 0.6723, 0.3562], ["O", 0.4242, 0.5551, 0.21], ["Dy", 0.4733, 0.1214, 0.2846], ["O", 0.9563, 0.7943, 0.5497], ["O", 0.3674, 0.1048, 0.0921], ["Dy", 0.2376, 0.4116, 0.2377], ["O", 0.6405, 0.5348, 0.803], ["O", 0.6081, 0.8779, 0.1755], ["Zr", 0.3145, 0.8935, 0.5188], ["O", 0.8041, 0.1378, 0.6424], ["Zr", 0.86, 0.0912, 0.8398], ["O", 0.3061, 0.7198, 0.4288], ["O", 0.8924, 0.1135, 0.3982], ["O", 0.4659, 0.9904, 0.8902], ["Zr", 0.9602, 0.3339, 0.0248], ["Zr", 0.9543, 0.4268, 0.728], ["O", 0.1408, 0.9449, 0.4432], ["O", 0.0186, 0.5003, 0.9262], ["Zr", 0.5693, 0.0461, 0.6568], ["O", 0.8957, 0.3889, 0.5516], ["O", 0.6832, 0.776, 0.8598], ["Zr", 0.1225, 0.1419, 0.3825], ["O", 0.0986, 0.569, 0.4494], ["O", 0.3158, 0.261, 0.8955], ["O", 0.7073, 0.9056, 0.5869], ["O", 0.1214, 0.5488, 0.7093], ["O", 0.6163, 0.3909, 0.5449], ["O", 0.8891, 0.707, 0.0674], ["O", 0.0962, 0.3049, 0.7865], ["O", 0.6707, 0.0632, 0.8438], ["Zr", 0.7441, 0.7373, 0.231], ["Dy", 0.0578, 0.7644, 0.3629], ["O", 0.1519, 0.3076, 0.0636], ["O", 0.8796, 0.6219, 0.7539], ["Zr", 0.2478, 0.1877, 0.7028], ["Zr", 0.5103, 0.424, 0.7107], ["O", 0.5221, 0.2299, 0.7478], ["O", 0.0373, 0.503, 0.1851], ["Zr", 0.0842, 0.6546, 0.0608], ["Zr", 0.7515, 0.2551, 0.4848], ["O", 0.5353, 0.331, 0.2856], ["O", 0.2551, 0.5367, 0.0353], ["Zr", 0.7804, 0.6076, 0.9357], ["O", 0.6436, 0.6358, 0.0801], ["O", 0.6116, 0.1506, 0.104], ["O", 0.77, 0.3828, 0.33], ["O", 0.7964, 0.4463, 0.0479], ["O", 0.3725, 0.07, 0.6069], ["Zr", 0.9482, 0.468, 0.3651], ["O", 0.4117, 0.9393, 0.3619], ["O", 0.2132, 0.0388, 0.8425], ["O", 0.3872, 0.5461, 0.8326], ["Zr", 0.4928, 0.1827, 0.9466], ["Zr", 0.6208, 0.9074, 0.982], ["Dy", 0.32, 0.8459, 0.8431], ["O", 0.4738, 0.5834, 0.5857], ["O", 0.0916, 0.0552, 0.1913], ["O", 0.4716, 0.8568, 0.6651], ["O", 0.0667, 0.3185, 0.338], ["O", 0.3348, 0.4546, 0.4236]]}, "structure_after_r2scan": {"lattice_angstrom": [[10.747, -0.246, -0.19], [-0.246, 10.406, 0.305], [-0.19, 0.305, 10.345]], "sites_fractional": [["Dy", 0.6229, 0.7209, 0.6392], ["O", 0.2194, 0.7771, 0.6505], ["O", 0.5927, 0.1468, 0.4899], ["Zr", 0.6808, 0.3459, 0.1515], ["O", 0.8798, 0.6304, 0.3036], ["O", 0.8651, 0.2966, 0.8471], ["O", 0.5334, 0.3847, 0.0015], ["O", 0.142, 0.7572, 0.8899], ["Zr", 0.462, 0.5737, 0.0286], ["O", 0.8578, 0.8694, 0.2672], ["O", 0.8397, 0.2273, 0.151], ["Zr", 0.5011, 0.5132, 0.4014], ["Zr", 0.1863, 0.1148, 0.0329], ["O", 0.9438, 0.9397, 0.7474], ["Zr", 0.2585, 0.5721, 0.5561], ["O", 0.1743, 0.7543, 0.1824], ["O", 0.797, 0.9778, 0.0147], ["Zr", 0.896, 0.042, 0.1708], ["Zr", 0.8741, 0.981, 0.5523], ["O", 0.9877, 0.1278, 0.989], ["Zr", 0.0349, 0.7562, 0.7205], ["Dy", 0.3838, 0.8025, 0.221], ["O", 0.2794, 0.2078, 0.3107], ["O", 0.1083, 0.1294, 0.5787], ["O", 0.4326, 0.7666, 0.9966], ["Zr", 0.224, 0.4338, 0.8693], ["O", 0.3084, 0.3772, 0.6784], ["O", 0.632, 0.6701, 0.4117], ["O", 0.4358, 0.5978, 0.2232], ["Dy", 0.466, 0.1446, 0.2966], ["O", 0.9619, 0.8108, 0.5408], ["O", 0.3608, 0.0761, 0.1018], ["Dy", 0.2261, 0.4074, 0.2406], ["O", 0.6513, 0.5394, 0.7813], ["O", 0.6016, 0.8589, 0.1678], ["Zr", 0.326, 0.8906, 0.5129], ["O", 0.8241, 0.1526, 0.6329], ["Zr", 0.8642, 0.0878, 0.8361], ["O", 0.3259, 0.7207, 0.4253], ["O", 0.9191, 0.0805, 0.3812], ["O", 0.4748, 0.0041, 0.8879], ["Zr", 0.961, 0.3297, 0.0298], ["Zr", 0.9619, 0.4298, 0.7311], ["O", 0.1679, 0.9393, 0.4242], ["O", 0.0423, 0.4871, 0.9214], ["Zr", 0.5588, 0.0472, 0.665], ["O", 0.8892, 0.4119, 0.5531], ["O", 0.6726, 0.7686, 0.8595], ["Zr", 0.1166, 0.1299, 0.3842], ["O", 0.0982, 0.5848, 0.4367], ["O", 0.3114, 0.2557, 0.9081], ["O", 0.7016, 0.9166, 0.5787], ["O", 0.1272, 0.5468, 0.7031], ["O", 0.6039, 0.4039, 0.5539], ["O", 0.9134, 0.7078, 0.0229], ["O", 0.0972, 0.2966, 0.7802], ["O", 0.6842, 0.0373, 0.8159], ["Zr", 0.7233, 0.7265, 0.2502], ["Dy", 0.0419, 0.7812, 0.3458], ["O", 0.1502, 0.2964, 0.0686], ["O", 0.8941, 0.6201, 0.7577], ["Zr", 0.2343, 0.182, 0.7078], ["Zr", 0.5053, 0.4267, 0.7287], ["O", 0.5288, 0.2321, 0.7664], ["O", 0.034, 0.4838, 0.1735], ["Zr", 0.0856, 0.6475, 0.0502], ["Zr", 0.7316, 0.2866, 0.5058], ["O", 0.5385, 0.3619, 0.2872], ["O", 0.2665, 0.5266, 0.046], ["Zr", 0.7766, 0.6137, 0.9264], ["O", 0.6549, 0.6127, 0.0946], ["O", 0.5969, 0.1689, 0.1238], ["O", 0.7799, 0.3661, 0.3326], ["O", 0.8036, 0.4434, 0.0306], ["O", 0.3604, 0.0625, 0.627], ["Zr", 0.956, 0.4657, 0.3646], ["O", 0.4318, 0.9481, 0.3632], ["O", 0.2068, 0.0351, 0.8567], ["O", 0.3911, 0.5419, 0.841], ["Zr", 0.4783, 0.1852, 0.9628], ["Zr", 0.6193, 0.9003, 0.9724], ["Dy", 0.3213, 0.8598, 0.8321], ["O", 0.4601, 0.5823, 0.5927], ["O", 0.0848, 0.0373, 0.1969], ["O", 0.4744, 0.8565, 0.6679], ["O", 0.0711, 0.3172, 0.3578], ["O", 0.3227, 0.4549, 0.4247]]}, "run_times": ["r²SCAN and HSE06 on the channel's crystal in our DFT code (8 atoms): 279 s on 16 vCPUs (AMD EPYC).", "melt, quench and vibrations of the glass with PET-MAD, 6 runs (87 atoms): 857 to 2,019 s each on 4 vCPUs (AMD EPYC, Intel Xeon).", "r²SCAN relaxation of the glass in our DFT code, 6 runs (87 atoms): 115 to 360 s each on 16 vCPUs (AMD EPYC, Intel Xeon).", "levels of the glass in our DFT code, once with HSE06 and twice with dielectric-dependent PBE0, 6 runs (87 atoms): 137 to 393 s each on 16 vCPUs (AMD EPYC, Intel Xeon).", "melt and quench of the insulator on the channel with PET-MAD, 10 runs (245 atoms): 745 to 2,674 s each on 16 vCPUs (AMD EPYC, Intel Xeon).", "r²SCAN relaxation of the stack in our DFT code, 10 runs (245 atoms): 249 to 800 s each on 16 vCPUs (AMD EPYC, Intel Xeon)."]}